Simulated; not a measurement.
{"material": "amorphous SiO₂/largely crystalline HfO₂ with an oxide layer of 75% Ra and 25% Dy", "family": "dipole layers between amorphous silica and largely crystalline hafnia", "design": {"dopant": "Ra", "codopant": "Dy", "share": 25}, "added_cations_1e14_per_cm2": {"Dy": 1.81, "Ra": 5.44}, "method": "Learned potentials made this structure. NEP89 quenched the two films, and PET-MAD relaxed them, and then, with every mass set to 25 u, melted the middle of the stack at 5000 K, held it at 3200 K for 4.5 ps, cooled it to 1400 K in 9 ps and then to 100 K, and relaxed it. r²SCAN in our DFT code at 500 eV (PAW, Γ point, dipole correction) then relaxed it for up to 12 steps, towards 0.12 eV/Å. Atoms tagged 0 stayed where the potentials put them, and those tagged 2 moved as one body. The undoped stacks' and crystalline oxides' values were calculated beforehand in our DFT code, with the same PAW files. A threshold shift is the vacuum step of a blank, which is the same stack with a layer of HfO₂, less this stack's. The learned potential is poor for open 4f shells, so it melted Y in place of Dy, and only the DFT relaxation tells the two apart. There Dy is trivalent, with its 4f electrons held in the core, so their levels are left out of the gap.", "check_against_measurements": "This method missed its check: for six elements, differences between mean shifts were 0.32 V off, where 0.25 was allowed and predicting no change gives 0.44. That supports a large change's direction, and not its size. The other quantities are unchecked. Measured with Dy alone, in other stacks: about −0.25 V from a 1 nm cap, of which an unknown share reached the interface (Van Elshocht et al., Journal of Vacuum Science and Technology B 27, 209, 2009). No measured shift was compared for Ra.", "limits": "There is no silicon channel, gate metal or fixed charge, and the layer was put at the interface by hand. The potentials have no explicit long-range electrostatics. PET-MAD's energies favour large dipoles more than r²SCAN's do, so it probably exaggerates differences between layers. The slab's free faces can set its gap. The melt's height is fixed by an assumed volume for each oxide, which the added thickness mostly repeats.", "note": "This is one small glass. Its step scatters from glass to glass by 0.6 to 1.2 V, depending on the layer, so only the mean of many is a prediction. A state's shares are as our DFT code divides it among the atoms, and another division would give other shares.", "caution": "Some of these results are doubtful; see the notes after them.", "zero_of_the_shifts": "The blank only adds HfO₂ to HfO₂, which should shift nothing, yet its vacuum step lies 0.26 ± 0.05 V from that of the stack with no layer, for an unknown cause. So the zero of these shifts is unsure by about that much, and those from the blank were mostly more negative than the measured ones.", "threshold_shift_of_all_cells_V": {"mean": -1.025, "standard_error": 0.08, "cells": 124, "mean_from_the_stack_with_no_layer": -0.768}, "r2SCAN": {"vacuum_step_hafnia_less_silica_eV": -1.016, "slab_gap_eV": 3.474, "highest_filled_state_shares": {"Si": 0.01, "O": 0.89, "Hf": 0.0, "Ra": 0.07, "Dy": 0.03}, "lowest_empty_state_shares": {"Si": 0.0, "O": 0.39, "Hf": 0.61, "Ra": 0.0, "Dy": 0.0}, "threshold_shift_V": -0.251, "largest_force_left_eV_per_angstrom": 0.118, "dopants": {"Dy": {"effective_coordination_number": 4.38, "oxygen_bond_angstrom": 2.217, "share_of_its_oxygens_on_Si": 0.33, "share_of_its_oxygens_on_Hf": 0.44}, "Ra": {"effective_coordination_number": 4.83, "oxygen_bond_angstrom": 2.744, "share_of_its_oxygens_on_Si": 0.52, "share_of_its_oxygens_on_Hf": 0.38}}, "Si_O_Si_bridges": 44, "oxygens_on_one_Si": 8, "O_O_bonds": 0}, "structure_from_the_learned_potentials": {"cell_angstrom": [10.5, 10.5, 30.0], "elements": "Si O Si O O O O O O Si O O Si O O O Si O O O Si O O O Si O O O O O Si O Si Si Si Si Si Si O O O O O Si Si O O O Si O O Si O Si Si O O Si O Si O O O O Si O O O O O Si O O O O Hf O O O O Hf O O Hf O Hf Hf O O O O O Hf O Hf O Hf O Hf Hf Hf O Hf O Hf O Hf O Hf O O Hf O O Hf O Hf O O O O O O Hf Hf Hf Hf O O O O Hf O O O O O O O O O Hf O O O Ra Ra Ra Ra O O O Ra Dy O Dy O O O Ra O", "tags": "11010110011110111000000011111010111100011100100100101001100110111001000112222112122212121111211211121212221122211211221112111221122222221111221211111111111111111", "positions_angstrom": [[8.845, 2.273, 11.256], [9.191, 7.6, 14.125], [9.562, 9.841, 6.472], [10.485, 5.589, 13.104], [8.583, 8.67, 5.864], [9.578, 7.896, 9.478], [1.595, 0.001, 9.752], [3.155, 3.699, 8.027], [9.185, 4.072, 5.767], [2.848, 3.757, 12.958], [3.483, 0.403, 12.344], [0.243, 8.226, 11.792], [8.057, 7.395, 9.389], [2.905, 9.26, 7.759], [3.906, 9.308, 10.306], [2.587, 2.313, 13.786], [2.586, 9.26, 9.362], [1.441, 1.63, 7.462], [7.373, 2.01, 5.946], [2.531, 6.176, 7.477], [7.741, 3.559, 6.398], [5.068, 5.57, 7.756], [2.299, 7.861, 5.536], [6.284, 1.317, 8.218], [2.132, 0.86, 13.099], [1.38, 2.668, 9.742], [7.178, 7.751, 10.781], [4.063, 3.469, 11.848], [7.968, 5.9, 12.495], [8.574, 0.166, 7.489], [7.141, 6.122, 11.162], [7.752, 3.458, 8.054], [4.224, 9.441, 11.94], [6.718, 2.665, 9.042], [4.693, 4.399, 10.676], [9.013, 6.044, 13.735], [7.122, 0.737, 6.962], [2.515, 6.272, 5.859], [0.587, 4.054, 7.482], [5.755, 5.377, 11.392], [0.392, 5.86, 10.516], [3.616, 5.359, 9.927], [2.121, 0.061, 5.558], [1.067, 1.28, 5.894], [0.242, 4.784, 11.698], [4.037, 5.784, 5.382], [10.129, 0.573, 5.559], [1.75, 7.902, 9.638], [3.575, 5.255, 8.311], [0.416, 9.106, 6.983], [8.494, 1.709, 12.72], [7.108, 8.424, 6.563], [9.566, 3.724, 11.376], [5.492, 5.781, 6.196], [1.964, 9.177, 6.433], [7.878, 5.782, 9.724], [5.744, 9.787, 12.349], [1.657, 3.068, 8.199], [7.347, 8.009, 8.122], [0.86, 1.265, 10.388], [5.409, 3.464, 9.566], [6.373, 9.893, 6.403], [3.448, 8.31, 12.765], [1.588, 3.999, 12.005], [0.394, 7.488, 10.382], [0.985, 2.749, 5.184], [1.237, 5.369, 5.311], [7.433, 2.348, 10.463], [6.233, 7.219, 5.93], [6.572, 4.59, 5.87], [0.334, 4.105, 5.882], [1.016, 1.266, 12.002], [0.469, 9.009, 17.903], [2.448, 8.258, 22.995], [0.685, 3.325, 24.81], [4.197, 7.144, 23.282], [5.943, 5.738, 22.796], [0.684, 4.442, 20.495], [0.744, 6.833, 21.177], [7.701, 0.518, 24.747], [6.194, 0.348, 20.718], [4.193, 3.329, 24.808], [0.692, 0.516, 24.753], [4.191, 1.894, 23.284], [9.208, 4.332, 18.893], [0.697, 7.142, 23.288], [9.43, 5.599, 20.648], [7.689, 3.328, 24.806], [7.686, 4.37, 20.942], [7.606, 6.85, 21.158], [0.677, 1.737, 21.195], [2.107, 1.554, 19.039], [9.44, 4.477, 24.383], [7.062, 1.043, 15.53], [5.855, 5.396, 20.681], [2.436, 0.481, 22.798], [9.524, 0.559, 20.69], [5.623, 9.16, 19.924], [7.747, 3.032, 19.47], [2.439, 4.476, 24.384], [2.254, 0.458, 20.693], [5.941, 3.009, 22.988], [0.929, 8.158, 19.556], [4.19, 5.768, 24.75], [0.687, 1.891, 23.281], [4.203, 8.577, 24.81], [7.47, 8.1, 19.46], [1.476, 7.272, 15.591], [5.942, 4.478, 24.378], [7.697, 8.577, 24.808], [5.948, 8.261, 22.987], [4.227, 7.946, 19.08], [2.45, 6.766, 19.012], [9.44, 5.737, 22.803], [2.532, 5.394, 20.641], [0.727, 3.508, 16.989], [9.45, 9.73, 24.379], [9.451, 8.259, 22.995], [4.245, 1.317, 20.817], [2.688, 4.043, 18.912], [0.52, 9.725, 20.756], [0.702, 8.574, 24.816], [4.189, 4.227, 20.925], [4.19, 2.682, 19.109], [0.655, 3.135, 18.884], [7.692, 1.893, 23.277], [5.95, 9.726, 24.378], [5.925, 6.696, 19.046], [4.178, 6.83, 21.062], [5.944, 0.485, 22.796], [7.688, 5.77, 24.755], [7.697, 7.144, 23.283], [4.194, 0.518, 24.752], [2.438, 3.005, 22.998], [9.446, 0.484, 22.792], [2.433, 5.733, 22.8], [4.418, 8.911, 17.37], [2.787, 9.27, 19.748], [5.922, 3.875, 19.055], [7.994, 9.726, 20.574], [0.691, 5.766, 24.76], [2.448, 9.727, 24.384], [7.768, 1.737, 21.166], [9.439, 3.012, 22.99], [9.484, 1.752, 19.045], [8.41, 9.488, 12.517], [2.763, 5.247, 16.382], [5.8, 1.71, 13.443], [2.292, 10.356, 16.733], [1.514, 10.263, 14.095], [8.636, 5.06, 14.925], [9.73, 1.252, 10.309], [9.523, 7.186, 16.664], [1.521, 7.916, 13.6], [4.374, 1.686, 17.434], [6.119, 0.075, 17.167], [3.225, 4.907, 13.939], [9.425, 7.224, 19.374], [6.514, 1.306, 19.005], [9.377, 2.61, 15.226], [7.544, 8.897, 17.68]]}, "structure_after_r2SCAN": {"cell_angstrom": [10.5, 10.5, 30.0], "elements": "Si O Si O O O O O O Si O O Si O O O Si O O O Si O O O Si O O O O O Si O Si Si Si Si Si Si O O O O O Si Si O O O Si O O Si O Si Si O O Si O Si O O O O Si O O O O O Si O O O O Hf O O O O Hf O O Hf O Hf Hf O O O O O Hf O Hf O Hf O Hf Hf Hf O Hf O Hf O Hf O Hf O O Hf O O Hf O Hf O O O O O O Hf Hf Hf Hf O O O O Hf O O O O O O O O O Hf O O O Ra Ra Ra Ra O O O Ra Dy O Dy O O O Ra O", "tags": "11010110011110111000000011111010111100011100100100101001100110111001000112222112122212121111211211121212221122211211221112111221122222221111221211111111111111111", "positions_angstrom": [[8.894, 2.344, 11.303], [9.406, 7.832, 14.17], [9.562, 9.841, 6.472], [10.385, 5.595, 13.171], [8.583, 8.67, 5.864], [9.586, 7.934, 9.495], [1.601, 0.041, 9.739], [3.155, 3.699, 8.027], [9.185, 4.072, 5.767], [2.945, 3.843, 13.038], [3.556, 0.46, 12.38], [0.278, 8.337, 11.795], [8.07, 7.418, 9.409], [2.905, 9.26, 7.759], [3.913, 9.368, 10.303], [2.703, 2.382, 13.826], [2.594, 9.293, 9.373], [1.441, 1.63, 7.462], [7.373, 2.01, 5.946], [2.531, 6.176, 7.477], [7.741, 3.559, 6.398], [5.068, 5.57, 7.756], [2.299, 7.861, 5.536], [6.284, 1.317, 8.218], [2.229, 0.954, 13.144], [1.395, 2.703, 9.747], [7.144, 7.823, 10.737], [4.108, 3.529, 11.872], [7.933, 6.206, 12.64], [8.574, 0.166, 7.489], [7.174, 6.232, 11.242], [7.752, 3.458, 8.054], [4.234, 9.48, 11.952], [6.736, 2.663, 9.066], [4.742, 4.436, 10.691], [9.054, 6.292, 13.857], [7.122, 0.737, 6.962], [2.515, 6.272, 5.859], [0.587, 4.054, 7.482], [5.825, 5.401, 11.404], [0.435, 5.932, 10.596], [3.656, 5.378, 9.922], [2.121, 0.061, 5.558], [1.067, 1.28, 5.894], [0.267, 4.854, 11.778], [4.037, 5.784, 5.382], [10.129, 0.573, 5.559], [1.75, 7.937, 9.617], [3.575, 5.255, 8.311], [0.416, 9.106, 6.983], [8.546, 1.84, 12.777], [7.108, 8.424, 6.563], [9.624, 3.789, 11.345], [5.492, 5.781, 6.196], [1.964, 9.177, 6.433], [7.954, 5.822, 9.83], [5.764, 9.78, 12.329], [1.657, 3.068, 8.199], [7.347, 8.009, 8.122], [0.902, 1.301, 10.429], [5.433, 3.473, 9.58], [6.373, 9.893, 6.403], [3.404, 8.365, 12.743], [1.64, 4.117, 12.133], [0.413, 7.554, 10.422], [0.985, 2.749, 5.184], [1.237, 5.369, 5.311], [7.487, 2.38, 10.47], [6.233, 7.219, 5.93], [6.572, 4.59, 5.87], [0.334, 4.105, 5.882], [1.132, 1.333, 12.023], [0.947, 9.542, 17.935], [2.812, 9.035, 23.275], [1.049, 4.102, 25.09], [4.56, 7.922, 23.561], [6.306, 6.515, 23.076], [1.026, 5.213, 20.787], [1.113, 7.632, 21.434], [8.065, 1.295, 25.027], [6.532, 1.142, 20.971], [4.556, 4.106, 25.088], [1.055, 1.293, 25.032], [4.554, 2.671, 23.563], [9.573, 5.127, 19.157], [1.06, 7.919, 23.568], [9.803, 6.389, 20.906], [8.052, 4.104, 25.086], [8.052, 5.174, 21.223], [7.976, 7.649, 21.449], [1.029, 2.474, 21.498], [2.437, 2.285, 19.344], [9.803, 5.254, 24.663], [7.141, 1.572, 15.717], [6.197, 6.196, 20.958], [2.799, 1.258, 23.078], [9.853, 1.339, 20.987], [5.956, 9.983, 20.123], [8.095, 3.837, 19.753], [2.802, 5.254, 24.663], [2.593, 1.178, 20.956], [6.304, 3.786, 23.268], [1.284, 8.888, 19.675], [4.553, 6.545, 25.029], [1.05, 2.668, 23.561], [4.567, 9.354, 25.09], [7.837, 8.898, 19.725], [1.502, 7.352, 15.602], [6.306, 5.255, 24.657], [8.06, 9.354, 25.088], [6.311, 9.038, 23.266], [4.568, 8.727, 19.298], [2.841, 7.497, 19.261], [9.804, 6.514, 23.082], [2.856, 6.178, 20.892], [1.015, 3.871, 17.23], [9.814, 10.507, 24.659], [9.814, 9.036, 23.274], [4.581, 2.103, 21.122], [2.985, 4.794, 19.17], [0.814, 10.515, 20.797], [1.065, 9.351, 25.095], [4.521, 5.027, 21.201], [4.503, 3.47, 19.413], [0.987, 3.844, 19.136], [8.056, 2.67, 23.557], [6.313, 10.504, 24.658], [6.293, 7.489, 19.335], [4.549, 7.618, 21.358], [6.308, 1.262, 23.076], [8.052, 6.547, 25.035], [8.06, 7.921, 23.562], [4.557, 1.295, 25.031], [2.802, 3.782, 23.278], [9.809, 1.261, 23.071], [2.797, 6.51, 23.08], [4.705, 9.694, 17.606], [3.133, 9.999, 20.03], [6.26, 4.662, 19.376], [8.316, 10.515, 20.873], [1.054, 6.543, 25.04], [2.812, 10.504, 24.663], [8.093, 2.541, 21.457], [9.803, 3.789, 23.27], [9.801, 2.522, 19.365], [8.419, 9.566, 12.425], [3.126, 5.707, 16.474], [5.871, 1.798, 13.43], [2.557, 11.309, 16.921], [1.626, 10.452, 14.237], [8.642, 5.436, 15.129], [9.77, 1.276, 10.395], [9.727, 7.582, 16.835], [1.475, 8.238, 13.73], [4.681, 2.47, 17.773], [6.372, 0.775, 17.485], [3.414, 4.898, 14.078], [9.778, 7.976, 19.597], [6.88, 2.103, 19.279], [9.396, 2.974, 15.373], [7.896, 9.677, 17.964]]}, "notes_on_the_results": {"known_limit": "Where our DFT code holds a lanthanide's 4f shell in the core, it uses pslibrary's PAW files with an added f projector. That projector was set by agreement with VASP, so a repeat in VASP isn't wholly independent. "}, "run_times": ["melt and quench of 2 cells with the learned potential PET-MAD, 64 runs (161 atoms): 2,037 to 5,938 s each on 4 vCPUs (AMD EPYC, Intel Xeon).", "r²SCAN relaxation in our DFT code, 127 runs (161 atoms): 320 to 2,757 s each on 16 vCPUs (AMD EPYC, Intel Xeon).", "HSE06 single point in our DFT code, 4 runs (161 atoms): 553 to 1,303 s each on 16 vCPUs (AMD EPYC, Intel Xeon)."]}